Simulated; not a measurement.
{"material": "amorphous SiO₂/largely crystalline HfO₂ with an oxide layer of 75% Al and 25% Zr", "family": "dipole layers between amorphous silica and largely crystalline hafnia", "design": {"dopant": "Al", "codopant": "Zr", "share": 25}, "added_cations_1e14_per_cm2": {"Al": 5.44, "Zr": 1.81}, "method": "Learned potentials made this structure. NEP89 quenched the two films, and PET-MAD relaxed them, and then, with every mass set to 25 u, melted the middle of the stack at 5000 K, held it at 3200 K for 4.5 ps, cooled it to 1400 K in 9 ps and then to 100 K, and relaxed it. r²SCAN at 500 eV (PAW, Γ point, dipole correction) then relaxed it for up to 12 steps, towards 0.12 eV/Å. Atoms tagged 0 stayed where the potentials put them, and those tagged 2 moved as one body. The undoped stacks' and crystalline oxides' values were calculated beforehand in the DFT code, with the same PAW files. A threshold shift is the vacuum step of a blank, which is the same stack with a layer of HfO₂, less this stack's.", "check_against_measurements": "This method missed its check: for six elements, differences between mean shifts were 0.32 V off, where 0.25 was allowed and predicting no change gives 0.44. That supports a large change's direction, and not its size. The other quantities are unchecked. Measured with Al alone, in other stacks: +40 mV for each 10¹⁴/cm² (Suarez-Segovia et al., IEEE Electron Device Letters), and +0.12 V for 0.56 nm of its oxide (Zheng et al., IEEE Transactions on Electron Devices, 2022). No measured shift was compared for Zr.", "limits": "There is no silicon channel, gate metal or fixed charge, and the layer was put at the interface by hand. The potentials have no explicit long-range electrostatics. PET-MAD's energies favour large dipoles more than r²SCAN's do, so it probably exaggerates differences between layers. The slab's free faces can set its gap. The melt's height is fixed by an assumed volume for each oxide, which the added thickness mostly repeats.", "note": "This is one small glass. Its step scatters from glass to glass by 0.6 to 1.2 V, depending on the layer, so only the mean of many is a prediction. A state's shares are as the DFT code divides it among the atoms, and another division would give other shares.", "zero_of_the_shifts": "The blank only adds HfO₂ to HfO₂, which should shift nothing, yet its vacuum step lies 0.26 ± 0.05 V from that of the stack with no layer, for an unknown cause. So the zero of these shifts is unsure by about that much, and those from the blank were mostly more negative than the measured ones.", "threshold_shift_of_all_cells_V": {"mean": 0.137, "standard_error": 0.077, "cells": 126, "mean_from_the_stack_with_no_layer": 0.397}, "r2SCAN": {"vacuum_step_hafnia_less_silica_eV": -1.318, "slab_gap_eV": 4.15, "highest_filled_state_shares": {"Si": 0.0, "O": 0.95, "Hf": 0.01, "Al": 0.04, "Zr": 0.0}, "lowest_empty_state_shares": {"Si": 0.03, "O": 0.39, "Hf": 0.21, "Al": 0.01, "Zr": 0.36}, "threshold_shift_V": -0.086, "largest_force_left_eV_per_angstrom": 0.081, "dopants": {"Al": {"effective_coordination_number": 3.75, "oxygen_bond_angstrom": 1.744, "share_of_its_oxygens_on_Si": 0.42, "share_of_its_oxygens_on_Hf": 0.53}, "Zr": {"effective_coordination_number": 4.29, "oxygen_bond_angstrom": 2.006, "share_of_its_oxygens_on_Si": 0.33, "share_of_its_oxygens_on_Hf": 0.78}}, "Si_O_Si_bridges": 42, "oxygens_on_one_Si": 12, "O_O_bonds": 0}, "structure_from_the_learned_potentials": {"cell_angstrom": [10.5, 10.5, 28.0], "elements": "Si O Si O O Si Si O Si O O O O Si O Si O O O O Si O Si O O Si Si Si O O O O Si O O Si O O O Si O O O Si O Si O O O O O O O Si Si O O O O O O O Si Si Si O Si O O Si O O O Hf O O O Hf Hf O Hf O O O O O O O O O O Hf O O O Hf O O O Hf O O O O O Hf O O O Hf O Hf O Hf Hf O Hf O O O O O Hf Hf O Hf Hf O O O Hf O Hf Hf O O Hf O O O Hf O Hf Hf Al Al Al O Zr Al O Al O O O O O O O O O Al Zr O O", "tags": "000011000110111111111010000111101010110101001101010011001110000000001100122111212212122122211111112122112221221221221211122211112212211221222111111111111111111111111", "positions_angstrom": [[4.75, 7.036, 8.357], [2.42, 5.132, 5.611], [0.911, 1.338, 5.876], [9.968, 1.146, 5.107], [8.431, 0.182, 11.743], [7.339, 5.614, 9.003], [4.015, 5.354, 5.988], [6.361, 6.863, 8.567], [9.177, 10.267, 5.54], [10.207, 8.05, 9.549], [5.911, 10.452, 11.929], [8.077, 5.046, 7.709], [5.264, 5.444, 14.773], [3.4, 1.22, 10.415], [6.857, 4.351, 9.91], [9.431, 7.223, 10.678], [2.944, 4.582, 10.134], [10.488, 6.318, 11.603], [2.326, 8.014, 11.594], [2.076, 8.852, 9.096], [1.711, 4.728, 9.085], [4.184, 5.686, 7.597], [3.106, 8.678, 10.339], [8.884, 2.545, 7.821], [4.571, 6.675, 5.2], [6.017, 2.934, 5.963], [1.333, 4.062, 6.204], [7.027, 0.857, 11.211], [1.476, 6.331, 14.098], [6.716, 4.993, 12.405], [3.782, 4.975, 12.748], [9.097, 10.41, 7.18], [6.187, 5.022, 16.062], [2.568, 8.235, 5.22], [4.407, 1.242, 9.125], [8.727, 3.839, 6.848], [8.656, 8.126, 11.723], [6.912, 0.897, 9.568], [7.56, 3.459, 5.759], [0.046, 4.643, 11.432], [10.188, 4.301, 6.211], [9.051, 4.109, 11.68], [1.618, 2.688, 5.37], [0.97, 7.788, 8.572], [1.503, 6.283, 8.71], [8.675, 9.414, 12.707], [4.386, 8.223, 7.296], [10.128, 9.334, 13.43], [6.209, 0.022, 7.215], [9.743, 0.89, 9.626], [0.701, 8.116, 7.038], [10.209, 9.089, 5.019], [0.349, 4.264, 9.869], [2.988, 3.987, 11.666], [6.171, 10.5, 5.585], [0.667, 1.459, 7.475], [8.439, 6.252, 9.965], [7.046, 2.414, 11.695], [4.199, 7.575, 9.793], [5.818, 1.536, 5.124], [7.659, 10.104, 5.01], [1.819, 3.884, 7.726], [4.148, 8.184, 5.674], [5.887, 1.155, 8.325], [1.2, 8.951, 5.734], [4.926, 4.071, 5.571], [9.696, 1.158, 8.066], [5.078, 9.391, 5.084], [10.361, 1.857, 12.475], [7.42, 3.967, 11.422], [1.77, 10.483, 5.745], [5.759, 2.565, 7.534], [3.63, 7.32, 15.904], [4.38, 2.399, 22.566], [0.38, 9.403, 20.978], [2.866, 3.852, 15.659], [9.244, 3.063, 17.934], [3.109, 7.513, 17.858], [7.046, 7.649, 21.463], [8.921, 0.753, 14.972], [4.383, 5.898, 22.565], [3.237, 0.65, 22.988], [0.913, 1.228, 14.886], [5.679, 7.648, 22.936], [9.386, 5.669, 17.334], [0.382, 5.901, 20.978], [5.63, 9.402, 20.979], [5.216, 7.569, 12.879], [0.427, 4.149, 22.932], [8.156, 2.399, 21.174], [8.158, 5.9, 21.172], [0.402, 5.976, 18.695], [7.058, 7.587, 19.241], [3.396, 1.096, 15.728], [6.568, 6.375, 16.973], [5.71, 5.893, 18.885], [7.09, 9.222, 17.194], [1.544, 2.538, 17.29], [8.486, 4.15, 22.986], [8.336, 7.514, 17.375], [5.628, 2.401, 20.979], [3.238, 7.65, 22.987], [4.603, 7.696, 19.189], [1.669, 7.621, 19.322], [0.377, 2.398, 20.975], [9.632, 2.398, 22.562], [3.236, 4.15, 22.99], [7.488, 9.224, 13.777], [5.678, 4.148, 22.935], [9.635, 9.398, 22.566], [6.601, 0.632, 19.338], [9.631, 5.898, 22.563], [0.43, 0.65, 22.935], [3.047, 3.909, 17.793], [1.795, 4.15, 21.462], [2.908, 9.4, 21.176], [0.285, 2.218, 18.737], [5.631, 5.899, 20.978], [4.076, 2.468, 18.597], [9.333, 8.484, 15.98], [1.374, 4.12, 19.247], [8.489, 0.651, 22.99], [4.382, 9.4, 22.564], [7.045, 0.65, 21.464], [1.736, 5.926, 17.228], [5.81, 9.298, 18.815], [0.575, 9.448, 18.787], [9.754, 7.807, 18.746], [2.906, 2.4, 21.177], [2.909, 5.898, 21.176], [3.551, 9.713, 15.685], [5.678, 0.651, 22.937], [1.795, 0.649, 21.46], [0.115, 9.976, 15.642], [1.481, 0.62, 19.411], [8.157, 9.4, 21.182], [1.797, 7.65, 21.461], [4.24, 9.455, 17.552], [8.488, 7.647, 22.989], [0.429, 7.651, 22.934], [7.044, 4.15, 21.461], [6.742, 4.174, 19.337], [3.087, 5.67, 14.91], [6.002, 2.416, 18.523], [5.395, 5.864, 12.998], [5.807, 9.165, 13.131], [0.251, 1.405, 10.901], [3.752, 5.606, 18.604], [1.174, 7.966, 13.135], [9.104, 4.045, 16.448], [3.675, 2.487, 11.527], [2.099, 2.211, 15.656], [1.652, 9.107, 17.085], [5.306, 9.86, 14.718], [10.031, 3.5, 15.093], [1.404, 4.111, 12.188], [3.539, 10.14, 10.888], [5.26, 4.242, 17.167], [1.908, 9.184, 14.526], [7.518, 4.257, 15.739], [1.822, 1.44, 10.21], [10.002, 2.041, 14.168], [7.136, 0.049, 15.676], [6.472, 1.504, 16.752], [10.152, 0.271, 17.589]]}, "structure_after_r2SCAN": {"cell_angstrom": [10.5, 10.5, 28.0], "elements": "Si O Si O O Si Si O Si O O O O Si O Si O O O O Si O Si O O Si Si Si O O O O Si O O Si O O O Si O O O Si O Si O O O O O O O Si Si O O O O O O O Si Si Si O Si O O Si O O O Hf O O O Hf Hf O Hf O O O O O O O O O O Hf O O O Hf O O O Hf O O O O O Hf O O O Hf O Hf O Hf Hf O Hf O O O O O Hf Hf O Hf Hf O O O Hf O Hf Hf O O Hf O O O Hf O Hf Hf Al Al Al O Zr Al O Al O O O O O O O O O Al Zr O O", "tags": "000011000110111111111010000111101010110101001101010011001110000000001100122111212212122122211111112122112221221221221211122211112212211221222111111111111111111111111", "positions_angstrom": [[4.75, 7.036, 8.357], [2.42, 5.132, 5.611], [0.911, 1.338, 5.876], [9.968, 1.146, 5.107], [8.457, 0.142, 11.738], [7.308, 5.579, 8.995], [4.015, 5.354, 5.988], [6.361, 6.863, 8.567], [9.177, 10.267, 5.54], [10.2, 8.0, 9.538], [5.957, 10.302, 11.859], [8.077, 5.046, 7.709], [5.264, 5.163, 14.741], [3.396, 1.168, 10.384], [6.811, 4.31, 9.894], [9.408, 7.154, 10.635], [2.937, 4.54, 10.114], [10.443, 6.25, 11.596], [2.36, 7.876, 11.545], [2.063, 8.858, 9.107], [1.71, 4.735, 9.072], [4.184, 5.686, 7.597], [3.102, 8.645, 10.335], [8.884, 2.545, 7.821], [4.571, 6.675, 5.2], [6.017, 2.934, 5.963], [1.333, 4.062, 6.204], [7.043, 0.774, 11.177], [1.476, 6.096, 14.034], [6.713, 4.882, 12.411], [3.744, 4.863, 12.72], [9.097, 10.41, 7.18], [6.292, 4.668, 15.905], [2.568, 8.235, 5.22], [4.42, 1.18, 9.118], [8.727, 3.839, 6.848], [8.559, 8.078, 11.589], [6.931, 0.87, 9.542], [7.56, 3.459, 5.759], [0.012, 4.565, 11.387], [10.188, 4.301, 6.211], [9.03, 4.0, 11.624], [1.618, 2.688, 5.37], [0.97, 7.788, 8.572], [1.543, 6.296, 8.703], [8.724, 9.317, 12.609], [4.386, 8.223, 7.296], [10.198, 9.154, 13.265], [6.209, 0.022, 7.215], [9.735, 0.842, 9.61], [0.701, 8.116, 7.038], [10.209, 9.089, 5.019], [0.326, 4.286, 9.813], [2.959, 3.915, 11.63], [6.171, 10.5, 5.585], [0.667, 1.459, 7.475], [8.451, 6.149, 9.94], [7.013, 2.327, 11.672], [4.21, 7.576, 9.782], [5.818, 1.536, 5.124], [7.659, 10.104, 5.01], [1.819, 3.884, 7.726], [4.148, 8.184, 5.674], [5.887, 1.155, 8.325], [1.2, 8.951, 5.734], [4.926, 4.071, 5.571], [9.696, 1.158, 8.066], [5.078, 9.391, 5.084], [10.441, 1.719, 12.407], [7.392, 3.879, 11.394], [1.77, 10.483, 5.745], [5.759, 2.565, 7.534], [3.751, 7.125, 15.756], [4.575, 2.018, 22.391], [0.574, 9.022, 20.803], [3.008, 3.518, 15.532], [9.398, 2.74, 17.792], [3.305, 7.228, 17.724], [7.241, 7.268, 21.288], [9.042, 0.495, 14.889], [4.577, 5.517, 22.39], [3.432, 0.269, 22.813], [1.03, 0.941, 14.734], [5.874, 7.267, 22.761], [9.554, 5.326, 17.163], [0.577, 5.52, 20.803], [5.825, 9.021, 20.804], [5.244, 7.408, 12.83], [0.622, 3.768, 22.758], [8.351, 2.018, 21.0], [8.353, 5.519, 20.998], [0.601, 5.616, 18.482], [7.249, 7.214, 19.062], [3.507, 0.801, 15.634], [6.734, 6.006, 16.819], [5.882, 5.53, 18.711], [7.26, 8.869, 17.021], [1.706, 2.174, 17.158], [8.681, 3.769, 22.811], [8.507, 7.167, 17.193], [5.822, 2.02, 20.804], [3.433, 7.269, 22.812], [4.803, 7.328, 19.043], [1.837, 7.241, 19.147], [0.572, 2.017, 20.8], [9.826, 2.017, 22.387], [3.43, 3.769, 22.816], [7.56, 9.058, 13.687], [5.872, 3.767, 22.76], [9.829, 9.018, 22.391], [6.824, 0.253, 19.18], [9.826, 5.517, 22.388], [0.625, 0.27, 22.76], [3.266, 3.485, 17.648], [1.99, 3.769, 21.287], [3.103, 9.019, 21.001], [0.427, 1.84, 18.572], [5.825, 5.518, 20.803], [4.262, 2.079, 18.498], [9.53, 8.146, 15.806], [1.576, 3.796, 19.058], [8.683, 0.27, 22.815], [4.577, 9.019, 22.39], [7.24, 0.269, 21.289], [1.907, 5.643, 16.945], [6.003, 8.939, 18.652], [0.719, 9.094, 18.638], [9.93, 7.438, 18.557], [3.1, 2.019, 21.002], [3.104, 5.518, 21.001], [3.65, 9.424, 15.583], [5.873, 0.27, 22.762], [1.989, 0.268, 21.286], [0.239, 9.708, 15.527], [1.654, 0.251, 19.248], [8.352, 9.019, 21.007], [1.992, 7.268, 21.286], [4.405, 9.141, 17.446], [8.683, 7.266, 22.814], [0.624, 7.27, 22.759], [7.239, 3.768, 21.286], [6.94, 3.825, 19.177], [3.01, 5.438, 14.97], [6.19, 2.059, 18.421], [5.353, 5.702, 13.004], [5.875, 8.987, 13.034], [0.3, 1.326, 10.83], [3.914, 5.273, 18.347], [1.194, 7.728, 13.059], [9.204, 3.726, 16.314], [3.652, 2.42, 11.491], [2.22, 1.91, 15.502], [1.824, 8.817, 16.974], [5.402, 9.636, 14.635], [10.212, 3.237, 15.012], [1.368, 4.015, 12.12], [3.51, 10.101, 10.912], [5.443, 3.844, 17.043], [1.974, 8.929, 14.439], [7.637, 3.93, 15.539], [1.837, 1.397, 10.104], [10.11, 1.79, 14.09], [7.244, -0.239, 15.554], [6.602, 1.203, 16.641], [10.269, -0.048, 17.492]]}, "run_times": ["melt and quench of 2 cells with the learned potential PET-MAD, 64 runs (165 atoms): 2,112 to 6,407 s each on 4 vCPUs (AMD EPYC, Intel Xeon).", "r²SCAN relaxation, 128 runs (165 atoms): 99 to 1,020 s each on 16 vCPUs (AMD EPYC, Intel Xeon).", "HSE06 single point, 3 runs (165 atoms): 383 to 416 s each on 16 vCPUs (AMD EPYC)."]}